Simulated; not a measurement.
{"material": "amorphous Ga₈₀Sn₂₀ oxide", "family": "amorphous oxide semiconductors", "design": {"base": "Ga", "second": "Sn", "second_percent": 20, "third": null, "third_percent": 0, "fourth": null, "fourth_percent": 0}, "nominal_atomic_percent": {"Ga": 30.77, "O": 61.54, "Sn": 7.69}, "method": "One cell of this glass, which learned potentials quenched from the melt and DFT then relaxed. One cell's values scatter about the glass's. Springs kept the hot anions from pairing. So fast a quench leaves more disorder than a real glass has, and the composition may really crystallise or unmix. VASP then calculated the cells in r²SCAN+rVV10 at one k-point, without spin. A cell counts as relaxed if no force is over 0.15 eV/Å. A learned potential proposes how the ions follow a strain or a field, and directions in which it slides are pinned. That can leave one cell's modulus a fifth too high. The moduli are Voigt's averages, an upper bound. Neighbours are counted within 1.32 times the cation's usual distance to its three nearest anions, and their means are over the cations. The mean bond length averages each kind of bond's median. The formation energy is from the elements' crystals and molecules, whose runs had their own cutoff and k-meshes, with no correction. The electrons' responses are plain r²SCAN's. The spectrum is of independent electrons on a finer mesh, with the empty bands raised by HSE06's shift. Tauc's line is fitted where α is 30,000 to 200,000 per cm, and no gap is given where it ends well below the cells' lowest transitions. The index is at 633 nm, from ε∞ in a finite field, with that spectrum's dispersion.", "check_against_measurements": {"summary": "Against measurements on dense films and bulk glasses of oxides and oxynitrides, this method's mean error, and its root-mean-square error in a change, were: density 1% low and 5% (45 cases); Young's modulus 18% low and 21% (29 cases); index 1% high and 3% (34 cases); dielectric constant κ 3% low and 37% (76 cases); Tauc gap 13% low and 23% (31 cases, and 1 with no value). Over amorphous materials of all sorts, they were 1% high and 2% for 50 bond lengths, and 1% high and 13% for 53 coordination numbers. No formation energy or thermal conductivity was compared.", "properties": {"density": {"bar": "met", "least_change_taken_as_resolved": "12%"}, "Young's modulus": {"bar": "missed, with an error in a change of 21% (23% among films), against a bar of 11% and 64% for predicting no change", "least_change_taken_as_resolved": "26%"}, "refractive index": {"bar": "missed, with an error in a change of 4.1% among films, against a bar of 3.5% and 19% for predicting no change", "least_change_taken_as_resolved": "7%"}, "dielectric constant κ": {"bar": "missed, with an error in a change of 37% (45% among films), against a bar of 15% and 90% for predicting no change", "least_change_taken_as_resolved": "57%"}, "mean bond length": {"bar": "missed, with an error in a change of 2.7% among films, against a bar of 2% and 22% for predicting no change", "least_change_taken_as_resolved": "4%"}, "mean coordination number": {"bar": "missed, with an error in a change of 13% (15% among films), against a bar of 10% and 69% for predicting no change", "least_change_taken_as_resolved": "17%"}}}, "atoms_in_the_cell": {"Ga": 30, "O": 61, "Sn": 8}, "density_g_per_cm3": 5.554, "youngs_modulus_gpa": 121.573, "mean_coordination": 4.842, "mean_bond_length_angstrom": 1.939, "formation_energy_ev_per_atom": -1.926, "static_dielectric_constant": 13.765, "refractive_index": 1.944, "bulk_modulus_gpa": 93.499, "shear_modulus_gpa": 47.368, "electronic_dielectric_constant": 3.644, "hse06_gap_between_levels_at_gamma_ev": 3.12, "failures": [], "structure_from_the_learned_potential": {"cubic_cell_side_angstrom": 10.65, "positions_angstrom": {"Ga": [[2.754, 1.19, 5.094], [5.247, 3.808, 9.377], [5.268, 1.877, 1.107], [10.468, 1.226, 1.729], [0.029, 6.997, 4.434], [1.61, 3.902, 8.333], [0.298, 2.06, 6.238], [5.768, 5.833, 0.731], [5.32, 7.068, 3.912], [4.371, 9.977, 2.828], [7.437, 0.043, 8.261], [9.496, 8.155, 7.281], [8.36, 1.911, 4.295], [10.03, 9.769, 9.788], [7.584, 3.591, 1.445], [0.203, 6.462, 9.909], [7.758, 3.303, 7.15], [6.579, 8.245, 9.286], [2.469, 2.7, 2.325], [10.568, 10.202, 4.23], [0.39, 4.149, 1.057], [3.705, 6.56, 8.579], [9.729, 5.32, 7.187], [4.334, 9.771, 7.488], [5.18, 4.652, 6.328], [1.868, 9.003, 8.584], [2.172, 4.717, 5.553], [5.79, 1.145, 6.11], [2.632, 8.677, 5.075], [4.871, 3.433, 3.847]], "O": [[0.908, 8.572, 4.429], [9.329, 0.764, 3.266], [2.003, 7.197, 9.164], [6.943, 0.693, 4.643], [7.214, 1.837, 0.862], [3.311, 1.565, 1.109], [2.264, 4.433, 1.58], [9.416, 0.116, 0.641], [5.688, 0.284, 2.016], [8.09, 3.502, 3.368], [6.941, 7.225, 0.11], [8.28, 4.778, 6.045], [3.586, 2.007, 3.618], [4.714, 6.388, 2.192], [8.022, 8.798, 8.182], [5.53, 3.381, 2.177], [3.106, 10.182, 4.151], [9.433, 3.078, 0.697], [1.452, 7.172, 1.849], [9.877, 8.103, 0.082], [9.316, 6.613, 3.31], [6.174, 4.293, 7.808], [3.203, 10.402, 8.865], [9.075, 3.789, 8.338], [7.355, 5.616, 2.095], [3.426, 4.56, 4.128], [0.823, 10.43, 2.489], [7.914, 8.942, 2.297], [6.951, 1.699, 7.502], [4.986, 2.025, 9.912], [2.877, 8.717, 6.894], [5.489, 8.978, 3.913], [3.606, 5.449, 6.918], [3.996, 0.75, 6.402], [0.779, 4.584, 9.816], [9.139, 9.455, 5.287], [0.904, 4.906, 6.975], [5.801, 5.257, 4.634], [3.219, 3.211, 8.718], [0.95, 0.539, 5.417], [10.027, 5.717, 0.823], [0.635, 2.724, 2.468], [5.504, 2.946, 5.517], [1.219, 5.649, 4.237], [0.703, 2.245, 8.031], [0.106, 9.248, 8.054], [0.937, 1.801, 10.562], [6.712, 10.035, 9.95], [9.663, 6.599, 8.504], [4.921, 8.018, 8.48], [9.825, 6.873, 6.03], [9.147, 0.618, 8.828], [7.095, 7.31, 4.644], [3.495, 7.23, 4.349], [3.636, 9.125, 1.428], [4.497, 5.511, 9.882], [6.084, 10.063, 7.011], [1.889, 2.864, 5.649], [6.602, 4.321, 10.645], [1.223, 9.741, 10.278], [9.171, 2.294, 5.901]], "Sn": [[8.649, 7.095, 1.389], [2.905, 1.513, 9.785], [1.716, 9.046, 1.404], [7.42, 9.303, 4.33], [7.476, 10.546, 1.107], [7.84, 5.431, 4.166], [9.907, 2.362, 9.488], [2.753, 5.991, 2.801]]}}, "structure_relaxed_by_dft": {"cubic_cell_side_angstrom": 10.63, "positions_angstrom": {"Ga": [[2.75, 1.186, 5.098], [5.233, 3.792, 9.353], [5.27, 1.868, 1.101], [10.464, 1.224, 1.718], [0.041, 6.959, 4.398], [1.621, 3.902, 8.309], [0.291, 2.051, 6.24], [5.758, 5.812, 0.729], [5.301, 7.052, 3.903], [4.332, 9.962, 2.81], [7.42, 0.05, 8.248], [9.473, 8.201, 7.172], [8.342, 1.918, 4.281], [9.997, 9.756, 9.735], [7.583, 3.592, 1.435], [0.197, 6.454, 9.882], [7.736, 3.296, 7.138], [6.582, 8.23, 9.264], [2.481, 2.698, 2.347], [10.541, 10.183, 4.228], [0.4, 4.144, 1.066], [3.69, 6.551, 8.567], [9.7, 5.328, 7.184], [4.347, 9.733, 7.465], [5.174, 4.648, 6.313], [1.862, 8.996, 8.553], [2.174, 4.707, 5.542], [5.78, 1.14, 6.093], [2.619, 8.649, 5.068], [4.891, 3.428, 3.831]], "O": [[0.887, 8.553, 4.433], [9.312, 0.752, 3.265], [1.994, 7.189, 9.168], [6.924, 0.696, 4.619], [7.216, 1.828, 0.874], [3.306, 1.555, 1.118], [2.276, 4.419, 1.558], [9.397, 0.11, 0.635], [5.672, 0.266, 2.006], [8.076, 3.508, 3.364], [6.938, 7.218, 0.116], [8.251, 4.77, 6.029], [3.618, 1.98, 3.622], [4.695, 6.379, 2.18], [8.039, 8.806, 8.19], [5.517, 3.399, 2.143], [3.089, 10.16, 4.157], [9.42, 3.07, 0.715], [1.421, 7.145, 1.863], [9.885, 8.107, 0.107], [9.285, 6.61, 3.293], [6.167, 4.3, 7.795], [3.218, 10.378, 8.846], [9.056, 3.795, 8.328], [7.323, 5.617, 2.096], [3.415, 4.524, 4.103], [0.825, 10.399, 2.482], [7.913, 8.923, 2.326], [6.91, 1.698, 7.513], [4.989, 2.0, 9.884], [2.869, 8.681, 6.887], [5.46, 8.954, 3.894], [3.591, 5.439, 6.905], [3.991, 0.749, 6.413], [0.775, 4.57, 9.798], [9.105, 9.438, 5.34], [0.9, 4.911, 6.96], [5.783, 5.242, 4.604], [3.227, 3.199, 8.709], [0.941, 0.529, 5.423], [9.985, 5.697, 0.817], [0.641, 2.723, 2.498], [5.53, 2.942, 5.506], [1.209, 5.598, 4.202], [0.709, 2.238, 8.03], [0.111, 9.255, 8.001], [0.939, 1.807, 10.564], [6.691, 10.019, 9.94], [9.646, 6.632, 8.476], [4.926, 7.997, 8.447], [9.797, 6.843, 5.988], [9.132, 0.642, 8.803], [7.074, 7.298, 4.687], [3.471, 7.194, 4.345], [3.598, 9.093, 1.408], [4.478, 5.499, 9.875], [6.102, 10.01, 6.943], [1.893, 2.854, 5.656], [6.616, 4.314, 10.597], [1.22, 9.755, 10.237], [9.136, 2.284, 5.905]], "Sn": [[8.632, 7.089, 1.384], [2.903, 1.498, 9.777], [1.674, 9.009, 1.37], [7.384, 9.285, 4.356], [7.466, 10.516, 1.118], [7.824, 5.434, 4.162], [9.895, 2.377, 9.48], [2.748, 5.968, 2.784]]}}, "run_times": ["melt and quench on the learned potential PET-MAD-S 1.6 (with VASP's single points, to correct its pressure), 6 runs (96 to 99 atoms): 1,742 to 4,107 s each on 16 vCPUs (AMD EPYC, Intel Xeon).", "r²SCAN+rVV10 relaxation in VASP, 6 runs (96 to 99 atoms): 657 to 2,600 s each on 16 vCPUs (AMD EPYC, Intel Xeon).", "r²SCAN response to a field in VASP, 4 runs (96 to 99 atoms): 1,254 to 2,542 s each on 16 vCPUs (AMD EPYC, Intel Xeon).", "r²SCAN+rVV10 force constants in VASP, 4 runs (96 to 99 atoms): 1,298 to 2,146 s each on 16 vCPUs (AMD EPYC, Intel Xeon).", "r²SCAN+rVV10 elastic constants in VASP, 6 runs (96 to 99 atoms): 1,683 to 4,607 s each on 16 vCPUs (AMD EPYC, Intel Xeon).", "HSE06 levels in VASP, 4 runs (96 to 99 atoms): 264 to 451 s each on 16 vCPUs (AMD EPYC, Intel Xeon).", "r²SCAN optical spectrum in VASP, 4 runs (96 to 99 atoms): 1,342 to 2,562 s each on 16 vCPUs (AMD EPYC, Intel Xeon)."]}